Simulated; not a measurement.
{"formula": "Fe3Si", "space_group": "Fm-3m", "property": "the elastic constants, and the bulk, shear and Young's moduli", "method": {"name": "small strains, starting from the crystal as relaxed in revPBE+D3", "program": "our DFT code", "run_in": "revPBE+D3", "as_run": ["Our DFT code strained the relaxed crystal, in revPBE+D3."], "in_general": "The cell is strained slightly along each independent direction, its atoms are relaxed, and the elastic constants are read from the stresses, in the ground state's own method and magnetic order. The moduli are Hill's means for a dense polycrystal at 0 K. They say how a perfect crystal gives at first, and nothing of when it yields or breaks. Our DFT code, VASP or ABINIT gives the forces and stresses, and our own scripts fit the constants to them. Outside our DFT code they also relax the atoms, and they correct VASP's stress for its cutoff."}, "notes": ["Our DFT code strained the relaxed crystal, in revPBE+D3."], "structure": {"cell": {"a": 5.529}, "sites": [["Fe", "4a", 0, 0, 0], ["Fe", "8c", 0.25, 0.25, 0.25], ["Si", "4b", 0.5, 0.5, 0.5]], "relaxed_in": "revPBE+D3", "starting_structure": "a measured one from the Crystallography Open Database"}, "values": {"bulk_modulus_in_GPa": 225, "shear_modulus_in_GPa": 116, "Young's_modulus_in_GPa": 297}, "notes_on_the_results": {"notes": ["Elastic constants in GPa (atoms relaxed under strains of about 2%): C₁₁ = 311, C₁₂ = 182, C₄₄ = 172.", "A polycrystal, by Hill's mean: bulk modulus 225 GPa, shear modulus 116 GPa, Young's modulus 297 GPa, Poisson's ratio 0.28."]}, "run_times": {"this_calculation": ["Our DFT code, revPBE+D3 relaxation in a fixed cell for the elastic constants, 3 runs (4 atoms, 19×19×19 k-mesh, spin-polarised): from 7 s (1 step) to 52 s (3 steps) on 16 vCPUs, summing to 99 s."]}}